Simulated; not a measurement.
{"formula": "CeAu4Zn2", "space_group": "I4/mmm", "property": "orbital make-up of the electronic states", "method": {"name": "r²SCAN, with Löwdin's projections of the states", "program": "our DFT code", "known_error": "In our tests on 61 crystals, our DFT code and VASP agreed within 0.05 eV on a centre and 1 point on a share nine times in ten, but another choice of orbitals often changes a share by 10 to 60% of itself, and typically moves a centre by 0.1 eV, or by 0.3 for an early metal's d and 0.7 for a metal's p."}, "notes": ["Our DFT code projects the states on free atoms' orbitals, made orthogonal by Löwdin's method, and our own script averages over energy, so counts and shares are approximate.", "A shell's centre is the mean energy of the middle 80% of its filled states, over all its element's atoms, and its marks are the means around their 10% and 90% points. Its count includes its share of the bonds, so a formally empty shell has one too.", "In our tests against measurement (in arXiv:1505.05245 and arXiv:2007.11150), r²SCAN put the d states of Zn and Cd 1.6 to 3.2 eV too high.", "Energies are from the Fermi level, and states are counted down to −12 eV, or −17 for Ce 5d and Zn 3d. A shell may have gaps between its marks, so its centre is a mean and needn't be a level. Weight in a distant band can pull a mark far out, and the centre too.", "Densities of states are of both spins, and are converged to about 5%, except beside narrow peaks and in dips. Those at the Fermi level are averaged over about 0.1 eV, so beside a steep edge they take in its tail.", "The d shell of Ce is wide enough to take in part of the neighbours' states, so its weight in the filled states and at the Fermi level can be too high.", "These states are calculated without spin–orbit coupling, which would split Au 5d and Ce 4f.", "The remaining notes are on the crystal's structure and ground state.", "r²SCAN leaves the 4f electron of trivalent Ce at the Fermi level, which can make an insulator a metal. A partly filled 4f shell has several states in r²SCAN, and a calculation can end in one that is up to 0.1 eV per atom above the lowest.", "r²SCAN can give a metal moments that are too large, or that the real one lacks, and can choose the wrong order."], "caution": "Some of these results are doubtful; see the notes after them.", "structure": {"cell": {"a": 7.007, "c": 5.343}, "sites": [["Ce", "2a", 0, 0, 0], ["Au", "8h", 0.3017, 0.3017, 0], ["Zn", "4d", 0, 0.5, 0.25]], "relaxed_in": "r²SCAN", "starting_structure": "a calculated one from the Materials Project"}, "values": {"filled_shells": {"Ce 5d": {"electrons_per_atom": 2.5, "centre_eV": -3.26, "lower_mark_eV": -6.8, "upper_mark_eV": -0.3}, "Ce 4f": {"electrons_per_atom": 1.2, "centre_eV": -0.49, "lower_mark_eV": -2.9, "upper_mark_eV": -0.1}, "Au 5d": {"electrons_per_atom": 9.7, "centre_eV": -4.91, "lower_mark_eV": -6.4, "upper_mark_eV": -3.3}, "Zn 3d": {"electrons_per_atom": 10.0, "centre_eV": -7.66, "lower_mark_eV": -8.0, "upper_mark_eV": -6.9}}, "states_at_the_fermi_level_per_eV_per_atom": 0.5, "mean_states_per_eV_per_atom_in_ranges_from_the_fermi_level": {"−1.5 to 0 eV": 0.39, "−0.3 to 0 eV": 0.59, "0 to 0.3 eV": 0.49, "0 to 1.5 eV": 1.15}, "shares_at_the_fermi_level_percent": {"Ce 5d": 25, "Ce 4f": 24, "Au 5d": 7, "the rest": 44}, "states_at_the_fermi_level_per_eV_per_atom_of_its_element": {"Ce 5d": 0.87, "Ce 4f": 0.85, "Au 5d": 0.063, "Zn 3d": 0.005}}, "ground_state": {"method": "r²SCAN", "program": "our DFT code", "energy_above_hull_meV_per_atom": 0, "magnetic_order": "antiferromagnetic"}, "notes_on_the_results": {"notes": ["Within 1.5 eV of the Fermi level the density of states, per eV and atom and averaged over about 0.1 eV, is highest (3.34) at +1.45 eV. Within 1.5 eV of the Fermi level it is lowest (0.26) at −0.90 eV.", "The rest of the states lies in shells that aren't named, such as most elements' outer s, or in no orbital, as between the atoms. At the Fermi level it is so large that the named shells are a poor description. Most metals' empty p shells aren't projected on, so their neighbours' counts and shares take in part of that weight."]}, "run_times": {"this_property": ["Our DFT code, r²SCAN single point with density of states (14 atoms, 175 k-points, 1,200-point k-mesh for the density of states, spin-polarised): 48 s on 16 vCPUs (AMD EPYC)."]}}